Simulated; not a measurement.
{"formula": "Ca5In4Ga", "space_group": "P4/mmm", "property": "Bader charges", "method": {"name": "r²SCAN, with Bader's analysis of the density", "program": "our DFT code", "known_error": "In our tests on over 100 crystals, our DFT code's and VASP's mean charges of an element differed by 0.01 e in the median, and by about 0.3 e at most, in perchlorates, where our DFT code's match a calculation with all the electrons."}, "notes": ["A Bader charge is not an oxidation state: in a salt it's usually smaller, and in an alloy it also counts how the atoms share the space.", "Our own script averages the atoms' charges, and gives any maximum of the density on a bond between two like atoms of a non-metal or metalloid to those atoms.", "Electrons between the atoms, as in an electride, count as an atom's unless the density has a maximum there."], "values": {"mean_charges_e": {"Ca": 1.31, "In": -1.29, "Ga": -1.38}, "mean_basin_volumes_Å3": {"Ca": 15.4, "In": 40.5, "Ga": 35.8}}, "structure": {"cell": {"a": 3.769, "c": 19.363}, "sites": [["Ca", "1a", 0, 0, 0], ["Ca", "2g", 0, 0, 0.2042], ["Ca", "2g", 0, 0, 0.4086], ["In", "2h", 0.5, 0.5, 0.1016], ["In", "2h", 0.5, 0.5, 0.3063], ["Ga", "1d", 0.5, 0.5, 0.5]], "relaxed_in": "r²SCAN", "starting_structure": "a calculated one from the Alexandria database"}, "ground_state": {"method": "r²SCAN", "program": "our DFT code", "energy_above_hull_meV_per_atom": 19, "magnetic_order": "none"}, "run_times": {"this_property": ["Our DFT code, r²SCAN single point with Bader charges (10 atoms, 507 k-points): 29 s on 4 vCPUs (AMD EPYC)."]}}